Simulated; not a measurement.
{"formula": "Y2CF", "space_group": "P2/m", "property": "electric field gradients and quadrupole couplings", "method": {"name": "r²SCAN", "program": "dft", "known_error": "In our tests on 74 crystals, none a known magnet or with a U, 83 quadrupole couplings lay typically 10% from the measured ones, but small ones can be far off, and in four salts with nearly degenerate d orbitals Fe's Mössbauer splittings were mostly 1.6 to 3 times too large."}, "notes": ["The gradients are for atoms at rest. Vzz is the tensor's principal value of largest size. A site's number counts its element's sites in the structure's order.", "The gradients are those of the magnetic state, whose order, uneven filling of the orbitals or slight distortion can give a site a gradient or an asymmetry that the structure's symmetry forbids. Where it makes a site's atoms differ, the largest is given.", "The remaining notes are on the crystal's structure and ground state.", "r²SCAN can give a metal moments that are too large, or that the real one lacks, and can choose the wrong order."], "caution": "Some of these results are doubtful; see the notes after them.", "structure": {"cell": {"a": 6.228, "b": 3.642, "c": 6.375, "beta": 89.26}, "sites": [["Y", "2m", 0.2204, 0, 0.333], ["Y", "2n", 0.2105, 0.5, 0.8316], ["C", "1a", 0, 0, 0], ["C", "1f", 0, 0.5, 0.5], ["F", "2m", 0.3984, 0, 0.6682]], "relaxed_in": "r²SCAN", "starting_structure": "a calculated one from the Alexandria database"}, "values": {"sites": {"Y1": {"Vzz_1e21_V_per_m2": -2.36, "asymmetry": 0.34}, "Y2": {"Vzz_1e21_V_per_m2": 3.72, "asymmetry": 0.94}, "C1": {"Vzz_1e21_V_per_m2": 0.9, "asymmetry": 0.29, "Vzz_axis": "at 79° to its shortest bond (to Y)"}, "C2": {"Vzz_1e21_V_per_m2": 0.73, "asymmetry": 0.23, "Vzz_axis": "at 89° to its shortest bond (to Y)"}, "F": {"Vzz_1e21_V_per_m2": -1.65, "asymmetry": 0.24}}}, "ground_state": {"method": "r²SCAN", "program": "dft", "energy_above_hull_meV_per_atom": 56, "magnetic_order": "antiferromagnetic"}, "notes_on_the_results": {"notes": ["By Löwdin's projections, C1's p orbital along the axis of Vzz holds 1.16 electrons, and the two across it 1.21 each on average; C2's p orbital along the axis of Vzz holds 1.16 electrons, and the two across it 1.19 each on average. These counts move charge from anions to cations, so they compare only between sites with like neighbours, and to about 0.03 electron. In our tests an imbalance of under 0.2 electron followed the gradient poorly.", "At Y1, Y2 and F, a coarser mesh of k-points may change the gradient by up to a quarter, or by 0.04 × 10²¹ V/m² where it is small.", "Where the asymmetry is near 1, Vzz's sign and axis say little.", "The remaining notes are on the crystal's structure and ground state.", "The ground state's bands, in r²SCAN, touch or overlap only slightly, and that functional can close a real gap."]}, "run_times": {"this_property": ["r²SCAN single point with electric field gradients, 2 runs (16 atoms, spin-polarised): 66 s (300 k-points) and 2.2 min (672 k-points) on 16 vCPUs (Intel Xeon).", "r²SCAN single point (16 atoms, 288 k-points, spin-polarised): 63 s on 16 vCPUs (Intel Xeon).", "Together these used 70 vCPU-minutes."]}}